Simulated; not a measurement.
{"formula": "NbNi3Ga2", "space_group": "P4/mmm", "property": "relaxed structure and formation energy", "method": {"name": "r²SCAN", "program": "dft", "known_error": "On alloys and other crystals with few anions or none in our tests, it missed measured formation enthalpies by 0.05 eV per atom and volumes by 1.5% on average. Its competing phases and elements may have used any of our builds. Put on one zero, their energies agreed within 0.13 meV per atom in nine of ten, but about one magnetic run in fifty ended in another state."}, "notes": ["A learned potential took the relaxation's first steps, and DFT finished it. No distortion of lower symmetry was looked for, except any that an order of spins or orbitals brings, so the crystal may be unstable against one.", "The hull is built from a list of measured and predicted phases of these elements, in the same method. Most of those were relaxed by a learned potential and then loosely by DFT, which in a few left the potential's cell as it was.", "In our tests the cohesive energies of 22 transition metals missed by 0.4 eV per atom on average, and a compound carries its elements' errors in proportion.", "The states at the Fermi level are averaged over about 0.1 eV.", "A label such as Ni1 counts that element's sites, in the structure's order.", "The formation energy is relative to bcc Nb, ferromagnetic fcc Ni and α-Ga.", "Our list of phases has no other structure of this formula, so none was compared."], "values": {"formation_energy_eV_per_atom": -0.321, "energy_above_hull_meV_per_atom": 80, "cohesive_energy_eV_per_atom": 4.67, "band_gap_eV": 0.0, "states_at_fermi_level_per_eV_per_atom": 0.68, "unenhanced_sommerfeld_coefficient_mJ_per_K2_per_mol_of_atoms": 1.6, "density_g_per_cm3": 8.96, "volume_Å3_per_atom": 12.61, "magnetic_order": "none", "dimensions_of_bonding": 3, "is_polar": false, "nearest_neighbours_Å": {"Ni–Ga": 2.44, "Nb–Ni": 2.72}, "neighbours": {"Nb": "8 Ni at 2.72 Å and 4 Nb at 2.84 Å", "Ni1": "8 Ga at 2.49 Å and 6 Ni (4 at 2.84 and 2 at 2.87 Å)", "Ni2": "4 Ga at 2.44 Å, 4 Nb at 2.72 Å and 5 Ni (4 at 2.84 and 1 at 2.87 Å)", "Ga": "8 Ni (4 at 2.44 and 4 at 2.49 Å) and 4 Ga at 2.84 Å"}, "shortest_distances_of_other_pairs_Å": {"Nb–Ga": 3.22}, "lowest_mixture_of_other_formulas": [{"formula": "Ni2NbGa", "space_group": "P6_3/mmc", "share_of_atoms": 0.667, "formation_energy_eV_per_atom": -0.4, "structure_is_from": "Alexandria"}, {"formula": "NiGa", "space_group": "P6/mmm", "share_of_atoms": 0.333, "formation_energy_eV_per_atom": -0.402, "structure_is_by_analogy": true}], "energy_above_that_mixture_meV_per_atom": 80}, "structure": {"cell": {"a": 2.836, "c": 9.407}, "sites": [["Nb", "1a", 0, 0, 0], ["Ni", "1d", 0.5, 0.5, 0.5], ["Ni", "2h", 0.5, 0.5, 0.1951], ["Ga", "2g", 0, 0, 0.3426]], "relaxed_in": "r²SCAN", "before_relaxation": {"source": "a calculated one from the Alexandria database", "space_group": "P4/mmm", "cell": {"a": 2.876, "c": 9.477}, "sites": [["Nb", "1a", 0, 0, 0], ["Ni", "1d", 0.5, 0.5, 0.5], ["Ni", "2h", 0.5, 0.5, 0.1946], ["Ga", "2g", 0, 0, 0.3424]]}}, "notes_on_the_results": {"notes": ["The NiGa in the mixture lies 41 meV per atom below a measured form, which is in space group Pm-3m (COD 1523760).", "No lower state came from starting with parallel or opposed spins. The first, coarse run had moments, which died in the relaxation."]}, "run_times": {"relaxation_and_ground_state": ["The learned potential PET-OMat, first guess at the structure, which DFT may not use (6 atoms): 9 s on 4 vCPUs (Intel Xeon).", "r²SCAN single point, 11 runs: from 6 s (6 atoms, 400 k-points, light settings) to 26 s (12 atoms, 200 k-points, spin-polarised, light settings) on 4 vCPUs, summing to 2.8 min.", "r²SCAN relaxation, 3 runs (6 atoms, 5 steps): from 9 s (1,176 k-points) to 10 s (484 k-points, spin-polarised) on 16 vCPUs (AMD EPYC), summing to 29 s.", "r²SCAN single point with band energies (6 atoms, 588 k-points, bands at 256 k-points): 14 s on 4 vCPUs (AMD EPYC).", "Together these used 20 vCPU-minutes."]}}